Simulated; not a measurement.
{"formula": "C2H6CsF2Ga", "space_group": "C2/c", "property": "relaxed structure and formation energy", "method": {"name": "r²SCAN+rVV10", "program": "dft", "known_error": "On molecular and organic crystals with hydrogen in our tests, none with a Hubbard U, it put 14 formation energies 0.1 eV per atom below their measured enthalpies, and made volumes 5% too small, on average. Its competing phases and elements may have used one too. Put on one zero, their energies agreed within 0.13 meV per atom in nine of ten, but about one magnetic run in fifty ended in another state."}, "notes": ["The hull is built from a list of measured and predicted phases of these elements, in the same method. Most of those were relaxed by a learned potential and then loosely by DFT, which in a few left the potential's cell as it was.", "The formation energy leaves out zero-point energy, which matters with so much hydrogen.", "An organic compound can lie far above the hull and still keep, since its bonds change only over high barriers.", "The groups are judged by their atoms' distances, and leave out bonds to metals.", "A label such as C1 counts that element's sites, in the structure's order.", "Another structure of this formula may hold other molecules, as an isomer does, and then isn't a form of the same compound.", "The gap in r²SCAN+rVV10 is typically 20 to 30% too narrow, by our tests."], "structure": {"cell": {"a": 19.086, "b": 8.856, "c": 7.966, "beta": 112.22}, "sites": [["Cs", "8f", 0.1618, 0.146, 0.2589], ["Ga", "8f", 0.1211, 0.2839, 0.7271], ["C", "8f", 0.0273, 0.2918, 0.5111], ["C", "8f", 0.1786, 0.4395, 0.9008], ["H", "8f", 0.0207, 0.3071, 0.9476], ["H", "8f", 0.0203, 0.1829, 0.4417], ["H", "8f", 0.0261, 0.3815, 0.4161], ["H", "8f", 0.1424, 0.5059, 0.9515], ["H", "8f", 0.2072, 0.4829, 0.3411], ["H", "8f", 0.2221, 0.3848, 1.0168], ["F", "8f", 0.1091, 0.1266, 0.868], ["F", "8f", 0.1925, 0.1861, 0.6553]], "relaxed_in": "r²SCAN+rVV10", "before_relaxation": {"source": "a calculated one from the Materials Project", "space_group": "C2/c", "cell": {"a": 21.041, "b": 9.894, "c": 8.332, "beta": 112.94}, "sites": [["Cs", "8f", 0.1718, 0.1243, 0.2633], ["Ga", "8f", 0.1233, 0.2725, 0.7199], ["C", "8f", 0.0322, 0.2614, 0.5246], ["C", "8f", 0.1639, 0.4335, 0.8633], ["H", "8f", 0.0089, 0.2739, 0.9266], ["H", "8f", 0.0254, 0.1634, 0.4586], ["H", "8f", 0.0271, 0.342, 0.43], ["H", "8f", 0.1333, 0.4636, 0.9379], ["H", "8f", 0.1648, 0.4811, 0.2803], ["H", "8f", 0.2167, 0.4116, 0.9549], ["F", "8f", 0.1304, 0.1297, 0.8781], ["F", "8f", 0.1896, 0.2052, 0.6369]]}}, "values": {"formation_energy_eV_per_atom": -0.97, "energy_above_hull_meV_per_atom": 54, "cohesive_energy_eV_per_atom": 3.89, "band_gap_eV": 5.14, "gap_is_direct": true, "least_direct_gap_eV": 5.14, "density_g_per_cm3": 2.88, "volume_Å3_per_atom": 12.98, "magnetic_order": "none", "covalent_groups_of_non_metals_per_formula_unit": {"CH3": 2}, "dimensions_of_bonding": 2, "is_polar": false, "nearest_neighbours_Å": {"C–H": 1.09, "Ga–F": 1.86, "Cs–F": 2.87}, "neighbours": {"Cs": "5 F at 2.87 to 3.17 Å and 4 C at 3.67 to 3.82 Å [2 more C at 3.96 to 4.02 Å]", "Ga": "2 F at 1.86 and 1.88 Å and 2 C at 1.96 and 1.97 Å [GaF₂C₂ tetrahedron, angles 96 to 132°]", "C1": "3 H at 1.09 Å, 1 Ga at 1.96 Å and 1 Cs at 3.67 Å", "C2": "3 H at 1.09 Å, 1 Ga at 1.97 Å and 3 Cs (1 at 3.71, 1 at 3.80 and 1 at 3.82 Å)", "H1, H2, H3, H4, H5 and H6": "1 C at 1.09 Å", "F1": "1 Ga at 1.86 Å and 2 Cs at 2.87 and 2.89 Å", "F2": "1 Ga at 1.88 Å and 3 Cs (1 at 3.00, 1 at 3.01 and 1 at 3.17 Å)"}, "shortest_distances_of_other_pairs_Å": {"Cs–Ga": 3.88}, "lowest_mixture_of_other_formulas": [{"formula": "CH4", "space_group": "I-43m", "share_of_atoms": 0.625, "formation_energy_eV_per_atom": -0.258, "structure_is_from": "the Materials Project"}, {"formula": "Cs3GaF6", "space_group": "I4/m", "share_of_atoms": 0.278, "formation_energy_eV_per_atom": -3.107, "structure_is_by_analogy": true}, {"formula": "Ga", "share_of_atoms": 0.056}, {"formula": "C", "share_of_atoms": 0.042}], "energy_above_that_mixture_meV_per_atom": 54}, "notes_on_the_results": {"notes": ["DFT reaches this structure both by itself and after a learned potential has taken the relaxation's first steps. No distortion of lower symmetry was looked for, except any that an order of spins or orbitals brings, so the crystal may be unstable against one.", "The strongest bonds, judged by their lengths, form layers, and the shortest contact between those is H–H at 2.45 Å. Between atoms other than H it is C–F at 3.43 Å.", "The formation energy is relative to bcc Cs, α-Ga, graphite, H₂ molecules and F₂ molecules.", "Another structure of this formula, one from the Materials Project in space group C2/c too, is level with the crystal, and has nearly the same volume.", "No moments survive from a start with parallel spins.", "The band gap is direct, at Γ."]}, "run_times": {"relaxation_and_ground_state": ["The learned potential PET-MAD, first guess at the structure, which DFT may not use (48 atoms): 19 s on 4 vCPUs (Intel Xeon).", "r²SCAN+rVV10 single point, 2 runs (48 atoms, 16 k-points, spin-polarised): 17 to 20 s each on 16 vCPUs (AMD EPYC).", "r²SCAN+rVV10 relaxation, 4 runs (48 atoms): from 12 s (12 k-points, 4 steps) to 32 s (16 k-points, 11 steps) on 16 vCPUs (AMD EPYC), summing to 79 s.", "r²SCAN+rVV10 single point with band energies, 2 runs (48 atoms, 16 k-points): 8 s (bands at 5 k-points) and 17 s (bands at 46 k-points) on 16 vCPUs (AMD EPYC).", "Together these used 39 vCPU-minutes."]}}